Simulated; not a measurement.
{"step": "SiF4* → SiF3* + F*", "face": "CoSi(100)", "about": "Part of a network of reactions for the thermal atomic layer deposition of CoSi on itself. The slab was cut from the crystal at rev-vdW-DF2's lattice (a = 4.419 Å), and is 7.5 Å thick, with its lowest 50% of atoms held and Co and Si outermost. In rev-vdW-DF2 it had the lowest surface energy, by only 1 to 3%, of 29 endings of 6 low-index faces that aren't polar, each in its smallest cell, at chemical potentials midway between those of the film's equilibria with its two neighbouring solids. In rev-vdW-DF2's tests of this slab with Cl, CO and an adatom, a finer k-mesh than the energies' moved an energy of adsorption by up to 0.008 eV (0.5%), a wider cell (where the site was the same) by 0.005 eV (0.3%), and more held layers by 0.01 eV (0.7%), where the percentages are of those energies' mean size. The clean slab has no moment in rev-vdW-DF2, but r²SCAN+rVV10 has a magnetic state that is 20 meV an atom lower, which isn't used.", "method": "Plane-wave PAW DFT in our DFT code. rev-vdW-DF2 made the structures and vibrations, from starts that learned potentials proposed, and r²SCAN+rVV10, optB88-vdW and RPBE are single points on those structures. optB88-vdW is close kin to rev-vdW-DF2, so their agreement shows little, and RPBE has no dispersion, so it binds large fragments too weakly. A star marks what is adsorbed. Each fragment is alone in its cell on a clean face, where a film that grows is crowded and rough. Energies are electronic, with no zero-point energy unless they say so. The slab is Co48Si48, with its lowest 48 atoms held, in a cell of 1.17 nm² by 25 Å, with a dipole correction. Its k-mesh is 2×2 shifted for structures and 3×3 for energies, which are extrapolated from a Gaussian smearing of 0.2 eV. Each energy had a search for lower electronic states. rev-vdW-DF2's also tested for a magnet, and the other methods have spin only where it found one. Wavenumbers are with the slab held still, so by the reduced mass the stretch of a bond to one of its atoms is too low, by up to about half where that atom is much the lighter. Reactants and products are each at their lowest found, and apart, from runs that aren't among those timed here. For a metal complex that any cycle doses, a whole silane, H2, O2, O3 and N2O, that is only among the forms in which it lands from the gas. Free molecules and solids were relaxed in rev-vdW-DF2 too, in cells and meshes of their own, and each method has one cutoff for them and the slab. Atoms count as bonded within 1.22 times the sum of their covalent radii plus 0.1 Å, and hollows of different stacking aren't told apart.", "search": "The learned potential PET-MAD began 18 scans and 40 guesses with the bonds half made, and refined the lowest, which it also tried at 24 other places. Another learned potential climbed from 32 copies of the lowest tops. DFT tried 3 of the lowest paths, and a lower one may exist. Moves between sites and conformers are taken to be faster than the step. One calculator jumped between all these structures, which is the likely cause of any warning on its trajectory's energy.", "known_errors": ["Against 15 barriers of small molecules on Ru, Rh, Ir and NiAl, derived from measurements (three are those of functionals that match molecular beams, one of them RPBE), the mean absolute error was 0.41 eV (46% of the mean size) in rev-vdW-DF2, 0.50 (55%) in r²SCAN+rVV10, 0.35 (39%) in optB88-vdW and 0.16 (18%) in RPBE. On average rev-vdW-DF2 put the 7 from the gas 0.56 eV (77%) too low, the 5 splittings on the surface 0.29 eV (31%) too low and the 3 recombinations 0.28 eV (22%) too high. In rev-vdW-DF2, 29 differences between them of over 0.2 eV (0.87 on average) were 58% off, and 86% had the right sign. So rev-vdW-DF2 missed our pass mark (0.2 eV and 25%, with differences under 50% off and 85% right in sign). RPBE met it. Trends between faces are barely tested. No measured case had a halogen, a precursor or a large ligand, or was on Mo or a silicide.", "A random 162 steps were searched again on PET-MAD alone, about three times as hard and from another seed. In rev-vdW-DF2 its top was over 0.1 eV lower (about 14% of a typical barrier) in 24, and that much higher in 11. Only 10 of the lower ones were converged saddles that lead to the products, and those were at most 0.5 eV lower.", "As a test of the program alone, VASP made r²SCAN+rVV10 single points on the same structures for 1099 steps of smaller fragments without spin. Its barriers differed from our DFT code's by a mean 0.004 eV (0.6% of their mean size), and by at most 0.03."], "outcome": "The top is a saddle that was converged on DFT's forces, with a negative curvature along its mode. DFT relaxations from its two sides gave the structures before and after it. Those could stop at 0.05 eV/Å, so either may be a shelf and no true minimum. It's the highest point of a path of several stages, not all of which DFT followed.", "top_above_the_reactants_eV": {"rev-vdW-DF2": 0.86, "r²SCAN+rVV10": 0.93, "optB88-vdW": 0.86, "RPBE": 1.16, "range": "0.30 eV, 31% of their mean size (0.07 eV without RPBE)"}, "top_above_the_free_molecule_eV": {"rev-vdW-DF2": 0.62, "r²SCAN+rVV10": 0.6, "optB88-vdW": 0.56, "RPBE": 1.27, "range": "0.71 eV, 93% of their mean size (0.06 eV without RPBE)", "signs": "agree"}, "reaction_energy_eV": {"rev-vdW-DF2": -0.64, "r²SCAN+rVV10": -0.64, "optB88-vdW": -0.64, "RPBE": -0.45, "range": "0.19 eV, 32% of their mean size (0.00 eV without RPBE)", "signs": "agree"}, "rates": {"about": "By transition-state theory, at kT/h over the highest in free energy of the top and the two sides, with no tunnelling, diffusion or count of equivalent paths. Where two fragments meet, a constant is per site, and is to be multiplied by both coverages. The adsorbate's atoms vibrate harmonically on a rigid slab, with imaginary modes and those under 50 cm⁻¹ raised to that, which understates the entropy of what is loosely bound.", "°C": [200, 300, 400], "forward": {"rev-vdW-DF2_zero_point_change_to_the_top_eV": -0.06, "rev-vdW-DF2_prefactor_over_the_top_at_300_°C_per_s": "3.4e+11", "log10_rate_constant_per_s": {"rev-vdW-DF2": [3.0, 4.5, 5.6], "r²SCAN+rVV10": [2.2, 3.9, 5.0], "optB88-vdW": [2.9, 4.4, 5.5], "RPBE": [-0.3, 1.8, 3.3], "range": [3.3, 2.7, 2.3], "range_without_RPBE": [0.8, 0.6, 0.6]}}, "backward": {"rev-vdW-DF2_zero_point_change_to_the_top_eV": -0.02, "rev-vdW-DF2_prefactor_over_the_top_at_300_°C_per_s": "1.8e+12", "log10_rate_constant_per_s": {"rev-vdW-DF2": [-3.5, -0.7, 1.2], "r²SCAN+rVV10": [-4.3, -1.4, 0.6], "optB88-vdW": [-3.6, -0.8, 1.1], "RPBE": [-4.8, -1.8, 0.3], "range": [1.3, 1.1, 0.9], "range_without_RPBE": [0.8, 0.7, 0.6]}}, "from_the_gas": {"about": "Of an ideal gas that is trapped at every collision, and then either leaves or takes this step, on 15 sites a nm².", "collisions_per_site_and_s_at_10_Pa": [7900.0, 7200.0, 6600.0], "log10_chance_per_collision": {"rev-vdW-DF2": [-9.9, -8.6, -7.6], "r²SCAN+rVV10": [-9.7, -8.4, -7.5], "optB88-vdW": [-9.1, -8.0, -7.1], "RPBE": [-16.8, -14.3, -12.5], "range": [7.7, 6.3, 5.4], "range_without_RPBE": [0.8, 0.6, 0.5]}}}, "in_rev-vdW-DF2": {"apart": {"SiF4*": "no bond to the slab", "F*": "F to 1 Si", "SiF3*": "Si to 1 Co"}, "along_the_path": {"before": {"eV_against_the_top_on_the_structures_mesh": -0.3, "parting_F1–Si2_Å": 1.7, "bonded": "Si to 1 Co; F to 1 Co"}, "top": {"eV_against_the_top_on_the_structures_mesh": 0.0, "parting_F1–Si2_Å": 2.25, "bonded": "F to 1 Co; Si to 1 Co"}, "after": {"eV_against_the_top_on_the_structures_mesh": -0.44, "parting_F1–Si2_Å": 4.21, "bonded": "F to 1 Co; Si to 1 Co"}}, "at_the_top": {"bonds_to_the_slab_Å": {"F1–Co(s)": [1.92], "Si2–Co(s)": [2.31]}, "own_bonds_Å": {"F1–Si2": 2.25, "Si2–F3": 1.65, "Si2–F4": 1.6, "Si2–F5": 1.6}, "bader_charge_e": -0.68, "bader_charges_e": {"F1": -0.71, "Si2": 2.56, "F3": -0.84, "F4": -0.84, "F5": -0.84}, "work_function_eV": {"clean": 4.79, "with_it": 5.83}, "d_band_centre_of_the_bonded_atoms_when_clean_eV": -1.05, "largest_move_of_a_slab_atom_Å": 0.21, "wavenumbers_cm-1": "155i 42 80 85 115 127 154 235 250 313 412 425 715 801 889", "structure_Å": "F1 0.00 0.00 1.61; Si2 1.58 1.49 2.19; F3 2.74 2.57 2.64; F4 0.31 2.11 2.95; F5 2.13 0.18 2.95; Co(s) -0.74 -0.83 0.04; Co(s) 2.24 2.18 0.09"}}, "notes": ["SiF4* is taken as it lands from the gas, with no full bond from its Si to the slab. A form with one may be much lower, and may be the one in which it lands on another face.", "In RPBE the reactant lies above the free molecule at this structure, so that method's rates here mean little."], "run_times": ["a search for a fragment's poses with the learned potential PET-MAD (101 atoms): 1,182 s on 16 vCPUs (Intel Xeon).", "a search for a step's saddles with the learned potential PET-MAD (101 atoms): 1,984 s on 16 vCPUs (Intel Xeon).", "rev-vdW-DF2 search for a saddle and its ends in our DFT code, with the learned potential PET-MAD choosing the steps, 2 runs (101 atoms): 881 to 935 s each on 16 vCPUs (AMD EPYC, Intel Xeon).", "rev-vdW-DF2 relaxation of a slab in our DFT code (96 atoms): 26 s on 16 vCPUs (AMD EPYC).", "rev-vdW-DF2 single point on a slab in our DFT code, with a search for lower electronic states, 3 runs (96 to 101 atoms): 18 to 415 s each on 16 vCPUs (AMD EPYC).", "r²SCAN+rVV10 single point on a slab in our DFT code, with a search for lower electronic states, 2 runs (96 to 101 atoms): 173 to 206 s each on 16 vCPUs (AMD EPYC).", "optB88-vdW single point on a slab in our DFT code, with a search for lower electronic states, 2 runs (96 to 101 atoms): 42 to 45 s each on 16 vCPUs (AMD EPYC).", "RPBE single point on a slab in our DFT code, with a search for lower electronic states, 2 runs (96 to 101 atoms): 36 to 48 s each on 16 vCPUs (AMD EPYC).", "searches for saddles and their ends with a learned potential, and not DFT (101 atoms): 21 s on one shared H100.", "rev-vdW-DF2 force constants of an adsorbate by finite differences in our DFT code (101 atoms): 490 s on 16 vCPUs (AMD EPYC)."]}